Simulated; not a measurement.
{"formula": "Sr2Cu3O5", "space_group": "Immm", "property": "shifts of the vibrations at Γ with pressure", "method": {"name": "harmonic modes at Γ, from force constants by displacements in r²SCAN, in cells with 2% less and more volume, with the shape and atoms relaxed, in the same magnetic order", "program": "The DFT code, with our own scripts for the modes and their slopes", "known_error": "We haven't tested a magnet's slopes against measurement, but in 14 insulators without moments, half of 62 measured slopes, all under 10 cm⁻¹ per GPa, were met within 0.4."}, "notes": ["A Grüneisen parameter is −d ln ν/d ln V, and a slope is that times the frequency over the bulk modulus, both at zero pressure and 0 K.", "A line whose frequency is imaginary or zero is given no shift.", "In our tests, two codes' Grüneisen parameters differed by up to 0.15 for lines above 170 cm⁻¹, and mostly by up to 0.4 for those from 90 to 150, and none under 90 was compared. For a line near 90 cm⁻¹ that pressure softens fast, they were −5.9 and −4.4.", "Polar modes are taken at their transverse frequencies.", "The magnetic order lowers the symmetry, and so splits some lines. Their means are given.", "A negative frequency is an imaginary one.", "Wavevectors q are in the reciprocal axes of the conventional cell.", "The remaining notes are on the crystal's structure and ground state.", "A real form can lie above another if it is made at high pressure or temperature. DFT can also misrank two forms, as r²SCAN puts rutile above anatase, and hcp Co above bcc.", "r²SCAN can choose the wrong magnetic order, or give one to a crystal that really has none."], "caution": "Some of these results are doubtful; see the notes after them.", "structure": {"cell": {"a": 3.408, "b": 3.902, "c": 18.588}, "sites": [["Sr", "4i", 0, 0, 0.3941], ["Cu", "2a", 0, 0, 0], ["Cu", "4i", 0, 0, 0.2112], ["O", "2d", 0.5, 0, 0.5], ["O", "4i", 0, 0, 0.104], ["O", "4j", 0.5, 0, 0.2823]], "relaxed_in": "r²SCAN", "starting_structure": "a calculated one from the Materials Project"}, "values": {"highest_mode_slope_cm-1_per_GPa": null, "highest_mode_gruneisen_parameter": null, "least_gruneisen_parameter_of_modes_from_50_cm-1": null, "modes": [{"frequency_cm-1": -131, "symmetry": "B3u", "allowed_in": "infrared", "gruneisen_parameter": null, "slope_cm-1_per_GPa": null, "kinetic_energy_and_motion": "Cu 57%, O 41%; stretches Cu–O"}, {"frequency_cm-1": -112, "symmetry": "B2g", "allowed_in": "Raman", "gruneisen_parameter": null, "slope_cm-1_per_GPa": null, "kinetic_energy_and_motion": "Cu 64%, O 36%; stretches Cu–O"}, {"frequency_cm-1": 84, "symmetry": "B2g", "allowed_in": "Raman", "gruneisen_parameter": null, "slope_cm-1_per_GPa": null, "kinetic_energy_and_motion": "Sr 79%, O 15%"}, {"frequency_cm-1": 111, "symmetry": "B3g", "allowed_in": "Raman", "gruneisen_parameter": null, "slope_cm-1_per_GPa": null, "kinetic_energy_and_motion": "Sr 90%"}, {"frequency_cm-1": 121, "symmetry": "B3u", "allowed_in": "infrared", "gruneisen_parameter": null, "slope_cm-1_per_GPa": null, "kinetic_energy_and_motion": "O 58%, Cu 25%, Sr 18%"}, {"frequency_cm-1": 128, "symmetry": "B2u", "allowed_in": "infrared", "gruneisen_parameter": null, "slope_cm-1_per_GPa": null, "kinetic_energy_and_motion": "Cu 60%, Sr 25%"}, {"frequency_cm-1": 150, "symmetry": "B3u", "allowed_in": "infrared", "gruneisen_parameter": null, "slope_cm-1_per_GPa": null, "kinetic_energy_and_motion": "Cu 59%, Sr 31%"}, {"frequency_cm-1": 164, "symmetry": "Ag", "allowed_in": "Raman", "gruneisen_parameter": null, "slope_cm-1_per_GPa": null, "kinetic_energy_and_motion": "Sr 98%"}, {"frequency_cm-1": 164, "symmetry": "B1u", "allowed_in": "infrared", "gruneisen_parameter": null, "slope_cm-1_per_GPa": null, "kinetic_energy_and_motion": "Sr 55%, Cu 34%"}, {"frequency_cm-1": 184, "symmetry": "B2u", "allowed_in": "infrared", "gruneisen_parameter": null, "slope_cm-1_per_GPa": null, "kinetic_energy_and_motion": "Cu 56%, Sr 33%"}, {"frequency_cm-1": 190, "symmetry": "Ag", "allowed_in": "Raman", "gruneisen_parameter": null, "slope_cm-1_per_GPa": null, "kinetic_energy_and_motion": "Cu 94%"}, {"frequency_cm-1": 196, "symmetry": "B2g", "allowed_in": "Raman", "gruneisen_parameter": null, "slope_cm-1_per_GPa": null, "kinetic_energy_and_motion": "O 61%, Cu 20%, Sr 19%"}, {"frequency_cm-1": 199, "symmetry": "B3u", "allowed_in": "infrared", "gruneisen_parameter": null, "slope_cm-1_per_GPa": null, "kinetic_energy_and_motion": "O 92%"}, {"frequency_cm-1": 206, "symmetry": "B3g", "allowed_in": "Raman", "gruneisen_parameter": null, "slope_cm-1_per_GPa": null, "kinetic_energy_and_motion": "Cu 84%"}, {"frequency_cm-1": 220, "symmetry": "B1u", "allowed_in": "infrared", "gruneisen_parameter": null, "slope_cm-1_per_GPa": null, "kinetic_energy_and_motion": "Cu 79%, O 16%"}, {"frequency_cm-1": 266, "symmetry": "B2g", "allowed_in": "Raman", "gruneisen_parameter": null, "slope_cm-1_per_GPa": null, "kinetic_energy_and_motion": "O 88%"}, {"frequency_cm-1": 271, "symmetry": "B3u", "allowed_in": "infrared", "gruneisen_parameter": null, "slope_cm-1_per_GPa": null, "kinetic_energy_and_motion": "O 81%"}, {"frequency_cm-1": 314, "symmetry": "B1u", "allowed_in": "infrared", "gruneisen_parameter": null, "slope_cm-1_per_GPa": null, "kinetic_energy_and_motion": "O 76%, Cu 24%; stretches Cu–O"}, {"frequency_cm-1": 323, "symmetry": "Ag", "allowed_in": "Raman", "gruneisen_parameter": null, "slope_cm-1_per_GPa": null, "kinetic_energy_and_motion": "O 96%"}, {"frequency_cm-1": 325, "symmetry": "B3g", "allowed_in": "Raman", "gruneisen_parameter": null, "slope_cm-1_per_GPa": null, "kinetic_energy_and_motion": "O 95%"}, {"frequency_cm-1": 334, "symmetry": "B2u", "allowed_in": "infrared", "gruneisen_parameter": null, "slope_cm-1_per_GPa": null, "kinetic_energy_and_motion": "O 87%"}, {"frequency_cm-1": 408, "symmetry": "B1u", "allowed_in": "infrared", "gruneisen_parameter": null, "slope_cm-1_per_GPa": null, "kinetic_energy_and_motion": "O 91%"}, {"frequency_cm-1": 495, "symmetry": "B2u", "allowed_in": "infrared", "gruneisen_parameter": null, "slope_cm-1_per_GPa": null, "kinetic_energy_and_motion": "O 82%, Cu 18%; stretches Cu–O"}, {"frequency_cm-1": 502, "symmetry": "Ag", "allowed_in": "Raman", "gruneisen_parameter": null, "slope_cm-1_per_GPa": null, "kinetic_energy_and_motion": "O 97%; stretches Cu–O"}, {"frequency_cm-1": 522, "symmetry": "B2u", "allowed_in": "infrared", "gruneisen_parameter": null, "slope_cm-1_per_GPa": null, "kinetic_energy_and_motion": "O 88%; stretches Cu–O"}, {"frequency_cm-1": 532, "symmetry": "B1u", "allowed_in": "infrared", "gruneisen_parameter": null, "slope_cm-1_per_GPa": null, "kinetic_energy_and_motion": "O 88%; stretches Cu–O"}, {"frequency_cm-1": 572, "symmetry": "B3g", "allowed_in": "Raman", "gruneisen_parameter": null, "slope_cm-1_per_GPa": null, "kinetic_energy_and_motion": "O 90%; stretches Cu–O"}], "bulk_modulus_GPa": 126, "percent_change_of_axes_for_1_percent_of_volume": {"a": 0.54, "b": 0.16, "c": 0.3}}, "ground_state": {"method": "r²SCAN", "program": "dft", "energy_above_hull_meV_per_atom": 46, "magnetic_order": "antiferromagnetic"}, "notes_on_the_results": {"notes": ["An imaginary frequency means that in r²SCAN the crystal would distort along that vibration. Moving the atoms along the vibration at 131i cm⁻¹ would lower the space group to Imm2.", "No shift counts as a value, since the structure is unstable as calculated.", "Its harmonic spectrum, by frozen waves, has a mode of 135i cm⁻¹ at q = (0, 1/2, 1/2), so the crystal may distort at 0 K, and all of this is for the undistorted structure.", "The remaining notes are on the crystal's structure and ground state.", "Another structure of this formula, one from the Materials Project in space group Cmmm, lies 38 meV per atom below the crystal.", "Without a U, the gap in r²SCAN of a compound with moments on an open d shell can be several times too narrow."]}, "run_times": {"this_property": ["r²SCAN relaxation in a fixed cell, 7 runs (20 atoms, 162 k-points, spin-polarised): from 20 s (1 step) to 49 s (5 steps) on 16 vCPUs (AMD EPYC), summing to 3.7 min.", "r²SCAN finite-difference Γ-point phonons with their ground state, 3 runs (20 atoms, 162 k-points, spin-polarised): 42 to 48 min each on 16 vCPUs (AMD EPYC), summing to 2.3 h.", "Together these used 37 vCPU-hours."]}}